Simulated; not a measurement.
{"material": "Im-3m Nb(110) on P-31c Ti₆O(10-10)", "family": "joints between two conductors", "design": {"substrate": "Ti6O", "film": "Nb", "fit": 1}, "method": "One abrupt interface between two stoichiometric slabs in vacuum, at 0 K, with the film strained to the substrate. Indices are on the axes of each space group's standard setting. Each crystal was relaxed beforehand in r²SCAN+rVV10 in VASP. The learned potential PET-MAD ranked its faces and endings, and with D3 chose the arrangement, and but for magnetic metals and some other magnets set the film's thinning and inner displacements and each slab's far face, which DFT holds as they are. r²SCAN+rVV10 in our DFT code (PAW, 480 eV, dipole correction) relaxed up to 6 Å on each side of the interface, and the same atoms of each slab alone, for up to three pairs of endings. The values are those of the pair with the highest work of separation less the cost of its two cuts, which is the potential's less what the bare slabs gain in DFT.", "check_against_measurements": {"summary": "The works were compared with published values for 30 pairs. The 6 pairs of solid elements, whose values rest on estimated surface energies, were 0.27 J/m² off (root mean square), but the 24 of a metal on a carbide, nitride or boride, mostly measured as liquid drops and then raised by 28% (the median by which the solid metals' calculated surface energies exceed their liquids' measured surface tensions), were 1.3 J/m² too high on average, and their differences hardly beat predicting none (1.15 against 1.26 J/m²). The work functions of 41 faces, nearly all of elements, were 0.31 eV off, and 0.11 eV too low on average. Works between other compounds, and the distance, are unchecked. About a fifth of the library was added after this comparison: most of its magnets, ordered alloys and semimetals, every crystal of over 24 atoms, and those with Pr, Nd or a noble gas.", "properties": {"work of separation": {"bar": "missed, with an error in a change of 1.18 J/m², against a bar of 0.45 and 1.44 for predicting no change", "least_change_taken_as_resolved": "1.45 J/m²"}, "contact potential": {"bar": "missed, with an error in a change of 0.41 eV, against a bar of 0.30 and 0.82 for predicting no change", "least_change_taken_as_resolved": "0.45 eV"}}}, "warnings": ["Nothing tests how far the two crystals would react in time, or whether this interface could be grown. Other faces, endings or oxygen contents can give very different values."], "substrate": {"formula": "Ti6O", "space_group": "P-31c", "lattice_lengths_A": [5.097, 5.097, 9.437], "face": "(10-10)", "cells_in_the_ending": 1, "outer_planes_before_relaxing": "Ti₄, Ti₄O at 1.5 Å, Ti₄O at 3.0 Å", "on_the_relaxed_bare_face": "each element's outermost atom lies at a depth of 0.0 Å for Ti and 1.3 Å for O", "bare_work_function_eV": 3.25}, "film": {"formula": "Nb", "space_group": "Im-3m", "lattice_lengths_A": [3.294, 3.294, 3.294], "face": "(110)", "cells_in_the_ending": 1, "outer_planes_before_relaxing": "Nb, Nb at 2.3 Å", "note": "The lattice lengths are the unstrained crystal's, and the bare levels the strained film's.", "bare_work_function_eV": 4.62}, "fit": "12 cells of Nb(110) on 2 of Ti₆O(10-10), with [1-10] along [0001], in 96.2 Å² and 144 atoms; the film is strained by +3.1% and +1.3% in the plane and −3.4% along its normal", "values": {"work_of_separation_J_per_m2": 3.96, "shortest_distance_across_A": 2.46, "contact_potential_eV": 1.37}, "standard_errors": {}, "definitions": {"work_of_separation_J_per_m2": "The energy to part the interface into two relaxed slabs, with the film still strained.", "shortest_distance_across_A": "The shortest distance between an atom of the substrate and one of the film.", "contact_potential_eV": "The film's work function less the substrate's, on the bare faces that join."}, "search": ["the learned potential PET-MAD, with D3's dispersion, relaxed 30 placings of 3 pairs of endings, and has a work of separation of 4.29 J/m² for this one", "Ti₆O ends, before relaxing and in one cell of its face, in Ti₄, Ti₄O at 1.5 Å, Ti₄O at 3.0 Å"], "other_endings": ["in the same DFT with Ti₆O ending in Ti₄O, Ti₄O at 1.5 Å, Ti₄ at 2.9 Å, which ranks 0.33 J/m² behind: contact potential +1.38 eV and work of separation 3.64 J/m², with a bare work function of 3.24 eV for Ti₆O and Nb–O nearest across (its joined cell's furthest atom, of Ti, moved 0.46 Å)", "in the same DFT with Ti₆O ending in Ti₂, Ti₄O at 1.5 Å, Ti₄O at 3.0 Å (the cut goes through a plane of Ti₄, and leaves it partly filled, with Ti₂), which ranks 0.65 J/m² behind: contact potential +1.32 eV and work of separation 3.49 J/m², with a bare work function of 3.30 eV for Ti₆O and Nb–Ti nearest across (its joined cell's furthest atom, of Nb, moved 0.64 Å)"], "bonding": "shortest distance across 2.46 Å (Nb–Ti, the film's atom first); contacts within 1.17 times their covalent radii and 0.7 Å of both atoms' shortest: Nb–Ti 31.2 per nm² at 2.46–3.24 Å", "structure": {"cell_A": [[0.0, 9.437, 0.0], [-10.194, 0.0, 0.0], [0.0, 0.0, 35.84]], "symbols": "Ti Ti O Ti Ti Ti Ti O Ti Ti Ti Ti Ti Ti Ti Ti O Ti Ti Ti Ti O Ti Ti Ti Ti Ti Ti Ti Ti O Ti Ti Ti Ti O Ti Ti Ti Ti Ti Ti Ti Ti O Ti Ti Ti Ti O Ti Ti Ti Ti Ti Ti Ti Ti O Ti Ti Ti Ti O Ti Ti Ti Ti Ti Ti Ti Ti O Ti Ti Ti Ti O Ti Ti Ti Ti Ti Ti Nb Nb Nb Nb Nb Nb Nb Nb Nb Nb Nb Nb Nb Nb Nb Nb Nb Nb Nb Nb Nb Nb Nb Nb Nb Nb Nb Nb Nb Nb Nb Nb Nb Nb Nb Nb Nb Nb Nb Nb Nb Nb Nb Nb Nb Nb Nb Nb Nb Nb Nb Nb Nb Nb Nb Nb Nb Nb Nb Nb", "substrate_atoms": 84, "positions_from_the_learned_potential_A": [[-3.59, 5.86, 6.7], [-1.49, 8.3, 6.69], [-10.18, 7.08, 6.64], [-1.48, 3.47, 6.71], [-3.61, 1.25, 6.71], [-0.96, 5.84, 7.99], [-4.12, 8.32, 7.98], [-2.55, 2.36, 8.04], [-4.25, 3.61, 8.16], [-0.85, 1.1, 8.16], [-1.72, 3.58, 9.52], [-3.37, 1.13, 9.53], [-3.47, 5.88, 9.59], [-1.63, 8.27, 9.59], [-0.88, 5.83, 11.02], [-4.22, 8.32, 11.02], [-2.55, 7.08, 11.02], [-4.24, 3.58, 11.05], [-0.85, 1.14, 11.05], [-3.38, 5.84, 12.48], [-1.71, 8.31, 12.48], [-5.1, 2.36, 12.49], [-1.68, 3.6, 12.5], [-3.42, 1.12, 12.5], [-4.27, 3.58, 13.94], [-0.9, 1.13, 13.91], [-0.83, 5.83, 13.92], [-4.24, 8.29, 14.06], [-3.5, 5.82, 15.5], [-1.79, 8.3, 15.47], [-0.0, 7.08, 15.29], [-1.86, 3.58, 15.42], [-3.64, 1.19, 15.6], [-0.81, 5.84, 16.66], [-4.27, 8.25, 17.17], [-2.49, 2.4, 16.95], [-4.17, 3.56, 17.52], [-0.83, 1.16, 16.57], [-1.2, 3.45, 18.24], [-2.92, 0.97, 18.31], [-2.86, 6.0, 18.2], [-1.04, 8.3, 18.34], [-8.68, 5.86, 6.7], [-6.59, 8.3, 6.69], [-5.09, 7.08, 6.64], [-6.58, 3.47, 6.71], [-8.71, 1.25, 6.71], [-6.06, 5.84, 7.99], [-9.22, 8.32, 7.98], [-7.64, 2.36, 8.04], [-9.34, 3.61, 8.16], [-5.95, 1.1, 8.16], [-6.82, 3.58, 9.52], [-8.47, 1.13, 9.53], [-8.57, 5.88, 9.59], [-6.73, 8.27, 9.59], [-5.98, 5.83, 11.02], [-9.31, 8.32, 11.02], [-7.65, 7.08, 11.02], [-9.34, 3.58, 11.05], [-5.95, 1.14, 11.05], [-8.48, 5.84, 12.48], [-6.81, 8.31, 12.48], [-10.19, 2.36, 12.49], [-6.78, 3.6, 12.5], [-8.51, 1.12, 12.5], [-9.29, 3.58, 13.91], [-5.92, 1.14, 13.94], [-5.96, 5.87, 14.07], [-9.36, 8.33, 13.92], [-8.41, 5.86, 15.47], [-6.7, 8.34, 15.49], [-5.1, 7.08, 15.59], [-6.56, 3.53, 15.61], [-8.34, 1.14, 15.42], [-5.92, 5.92, 17.18], [-9.38, 8.32, 16.65], [-7.7, 2.32, 16.95], [-9.37, 3.57, 16.57], [-6.03, 1.16, 17.53], [-7.27, 3.75, 18.31], [-9.0, 1.28, 18.24], [-9.14, 5.86, 18.34], [-7.34, 8.18, 18.21], [-9.35, 3.53, 29.2], [-0.84, 3.53, 27.04], [-9.34, 3.53, 24.75], [-0.84, 3.53, 22.52], [-9.3, 3.53, 20.27], [-0.85, 5.89, 29.2], [-2.54, 5.89, 27.04], [-0.84, 5.89, 24.75], [-2.56, 5.9, 22.49], [-0.93, 5.87, 20.27], [-9.35, 8.25, 29.2], [-0.84, 8.25, 27.04], [-9.34, 8.25, 24.75], [-0.83, 8.24, 22.5], [-9.26, 8.28, 20.27], [-0.85, 1.17, 29.2], [-2.54, 1.17, 27.04], [-0.84, 1.17, 24.75], [-2.53, 1.15, 22.54], [-0.89, 1.18, 20.28], [-2.55, 3.53, 29.2], [-4.24, 3.53, 27.04], [-2.54, 3.53, 24.75], [-4.25, 3.55, 22.51], [-2.69, 3.54, 20.31], [-4.25, 5.89, 29.2], [-5.94, 5.89, 27.04], [-4.24, 5.89, 24.75], [-5.93, 5.91, 22.46], [-4.45, 5.82, 20.07], [-2.55, 8.25, 29.2], [-4.24, 8.25, 27.04], [-2.54, 8.25, 24.75], [-4.26, 8.23, 22.46], [-2.69, 8.23, 20.29], [-4.25, 1.17, 29.2], [-5.94, 1.17, 27.04], [-4.24, 1.17, 24.75], [-5.93, 1.15, 22.5], [-4.35, 1.23, 20.31], [-5.95, 3.53, 29.2], [-7.64, 3.53, 27.04], [-5.94, 3.53, 24.75], [-7.65, 3.55, 22.54], [-5.84, 3.48, 20.32], [-7.65, 5.89, 29.2], [-9.34, 5.89, 27.04], [-7.64, 5.89, 24.75], [-9.36, 5.89, 22.5], [-7.5, 5.92, 20.29], [-5.95, 8.25, 29.2], [-7.64, 8.25, 27.04], [-5.94, 8.25, 24.75], [-7.63, 8.24, 22.49], [-5.74, 8.31, 20.06], [-7.65, 1.17, 29.2], [-9.34, 1.17, 27.04], [-7.64, 1.17, 24.75], [-9.34, 1.17, 22.52], [-7.5, 1.17, 20.31]], "relaxed_positions_A": [[-3.59, 5.86, 6.7], [-1.49, 8.3, 6.69], [-10.18, 7.08, 6.64], [-1.48, 3.47, 6.71], [-3.61, 1.25, 6.71], [-0.96, 5.84, 7.99], [-4.12, 8.32, 7.98], [-2.55, 2.36, 8.04], [-4.25, 3.61, 8.16], [-0.85, 1.1, 8.16], [-1.72, 3.58, 9.52], [-3.37, 1.13, 9.53], [-3.47, 5.88, 9.59], [-1.63, 8.27, 9.59], [-0.88, 5.83, 11.02], [-4.22, 8.32, 11.02], [-2.55, 7.08, 11.02], [-4.24, 3.58, 11.05], [-0.85, 1.14, 11.05], [-3.38, 5.84, 12.48], [-1.71, 8.31, 12.48], [-5.1, 2.36, 12.49], [-1.68, 3.6, 12.5], [-3.42, 1.12, 12.5], [-4.27, 3.6, 13.93], [-0.91, 1.12, 13.91], [-0.82, 5.8, 13.94], [-4.22, 8.29, 14.05], [-3.49, 5.79, 15.5], [-1.79, 8.3, 15.46], [-0.0, 7.08, 15.3], [-1.85, 3.58, 15.43], [-3.62, 1.17, 15.6], [-0.82, 5.82, 16.66], [-4.31, 8.25, 17.1], [-2.49, 2.38, 16.95], [-4.14, 3.56, 17.57], [-0.81, 1.14, 16.58], [-1.2, 3.41, 18.25], [-2.94, 0.92, 18.31], [-2.9, 6.08, 18.25], [-0.99, 8.3, 18.38], [-8.68, 5.86, 6.7], [-6.59, 8.3, 6.69], [-5.09, 7.08, 6.64], [-6.58, 3.47, 6.71], [-8.71, 1.25, 6.71], [-6.06, 5.84, 7.99], [-9.22, 8.32, 7.98], [-7.64, 2.36, 8.04], [-9.34, 3.61, 8.16], [-5.95, 1.1, 8.16], [-6.82, 3.58, 9.52], [-8.47, 1.13, 9.53], [-8.57, 5.88, 9.59], [-6.73, 8.27, 9.59], [-5.98, 5.83, 11.02], [-9.31, 8.32, 11.02], [-7.65, 7.08, 11.02], [-9.34, 3.58, 11.05], [-5.95, 1.14, 11.05], [-8.48, 5.84, 12.48], [-6.81, 8.31, 12.48], [-10.19, 2.36, 12.49], [-6.78, 3.6, 12.5], [-8.51, 1.12, 12.5], [-9.29, 3.59, 13.91], [-5.92, 1.12, 13.93], [-5.97, 5.87, 14.06], [-9.38, 8.36, 13.94], [-8.41, 5.85, 15.46], [-6.7, 8.36, 15.49], [-5.1, 7.08, 15.52], [-6.57, 3.55, 15.6], [-8.34, 1.14, 15.43], [-5.88, 5.9, 17.1], [-9.37, 8.33, 16.66], [-7.7, 2.34, 16.95], [-9.38, 3.58, 16.58], [-6.05, 1.16, 17.57], [-7.25, 3.8, 18.31], [-8.99, 1.3, 18.24], [-9.19, 5.85, 18.38], [-7.29, 8.09, 18.25], [-9.35, 3.54, 29.22], [-0.85, 3.54, 27.06], [-9.34, 3.53, 24.78], [-0.84, 3.54, 22.55], [-9.34, 3.54, 20.29], [-0.85, 5.9, 29.22], [-2.55, 5.89, 27.06], [-0.84, 5.89, 24.78], [-2.54, 5.9, 22.53], [-0.91, 5.89, 20.31], [-9.35, 8.26, 29.22], [-0.85, 8.25, 27.06], [-9.34, 8.25, 24.78], [-0.81, 8.25, 22.57], [-9.28, 8.26, 20.31], [-0.85, 1.18, 29.22], [-2.55, 1.18, 27.06], [-0.84, 1.17, 24.78], [-2.51, 1.17, 22.55], [-0.85, 1.18, 20.29], [-2.55, 3.54, 29.22], [-4.25, 3.54, 27.06], [-2.54, 3.53, 24.78], [-4.26, 3.56, 22.55], [-2.68, 3.57, 20.33], [-4.25, 5.9, 29.22], [-5.94, 5.89, 27.06], [-4.24, 5.89, 24.78], [-5.95, 5.91, 22.53], [-4.49, 5.79, 20.1], [-2.55, 8.26, 29.22], [-4.25, 8.25, 27.06], [-2.54, 8.25, 24.78], [-4.24, 8.23, 22.53], [-2.67, 8.24, 20.35], [-4.25, 1.18, 29.22], [-5.94, 1.18, 27.06], [-4.24, 1.17, 24.78], [-5.92, 1.15, 22.55], [-4.32, 1.26, 20.34], [-5.95, 3.54, 29.22], [-7.64, 3.54, 27.06], [-5.94, 3.53, 24.78], [-7.68, 3.54, 22.55], [-5.87, 3.44, 20.34], [-7.65, 5.9, 29.22], [-9.34, 5.89, 27.06], [-7.64, 5.89, 24.78], [-9.37, 5.89, 22.57], [-7.51, 5.91, 20.35], [-5.95, 8.26, 29.22], [-7.64, 8.25, 27.06], [-5.94, 8.25, 24.78], [-7.64, 8.24, 22.53], [-5.69, 8.35, 20.1], [-7.65, 1.18, 29.22], [-9.34, 1.18, 27.06], [-7.64, 1.17, 24.78], [-9.35, 1.17, 22.55], [-7.51, 1.14, 20.33]], "largest_force_eV_per_A": 0.058}, "run_times": ["structure search with the learned potential PET-MAD and D3 (144 atoms): 209 s on 16 vCPUs (Intel Xeon).", "r²SCAN+rVV10 relaxation of a slab in our DFT code, 7 runs (60 to 144 atoms): 88 to 1,253 s each on 16 vCPUs (Intel Xeon).", "r²SCAN+rVV10 single point of a slab in our DFT code, 3 runs (144 atoms): 274 to 331 s each on 60 vCPUs (AMD EPYC, Intel Xeon).", "r²SCAN+rVV10 single point of a slab in our DFT code, 4 runs (60 to 84 atoms): 94 to 287 s each on 16 vCPUs (Intel Xeon)."]}